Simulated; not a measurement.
{"formula": "AgPd(IO3)3", "space_group": "P-1", "property": "a U for most anions' p and metals' d shells, and the gap", "method": {"name": "ACBN0, starting from the crystal as relaxed in r²SCAN", "program": "Octopus 16.4; Quantum ESPRESSO 7.5", "run_in": "PBEsol+U by ACBN0", "as_run": ["Octopus calculated a U, less its J, for each shell below, from its own orbitals and occupations by ACBN0, self-consistently in PBEsol, without spin or spin–orbit coupling and with no atom moved."], "by_quantity": ["band gap: PBEsol with ACBN0's U's"], "in_general": "ACBN0 gives most anions' p shells and most metals' filled or filling d shells a U, from their Hartree–Fock energy, self-consistently in PBEsol without spin–orbit coupling. Its orbitals aren't orthogonalised, which can change gaps by 1 eV. A magnet starts from its ground state's order, and its orbitals' states aren't searched. On 67 crystals, four magnetic, our tests missed measured gaps by 0.5 eV on average, and by up to 2.4. Octopus calculates the U's and the bands, and Quantum ESPRESSO checks the gap with the same U's. Our own scripts read the gaps from them."}, "notes": ["Octopus calculated a U, less its J, for each shell below, from its own orbitals and occupations by ACBN0, self-consistently in PBEsol, without spin or spin–orbit coupling and with no atom moved.", "The band edges were sought on the k-mesh, and at the ground state's own edges and nearest valleys."], "structure": {"cell": {"a": 7.385, "b": 8.078, "c": 8.519, "alpha": 63.18, "beta": 76.7, "gamma": 82.74}, "sites": [["Ag", "2i", 0.3085, 0.164, 0.1635], ["Pd", "1a", 0, 0, 0], ["Pd", "1b", 0, 0, 0.5], ["I", "2i", 0.2588, 0.6448, 0.7632], ["I", "2i", 0.2815, 0.2054, 0.5992], ["I", "2i", 0.3045, 0.7114, 0.2145], ["O", "2i", 0.0817, 0.2222, 0.7703], ["O", "2i", 0.107, 0.861, 0.7236], ["O", "2i", 0.137, 0.2272, 0.438], ["O", "2i", 0.2198, 0.56, 0.0018], ["O", "2i", 0.2724, 0.9329, 0.014], ["O", "2i", 0.3253, 0.4466, 0.5065], ["O", "2i", 0.3319, 0.828, 0.3469], ["O", "2i", 0.4512, 0.3282, 0.8649], ["O", "2i", 0.4781, 0.764, 0.6874]], "relaxed_in": "r²SCAN", "starting_structure": "a measured one from the Crystallography Open Database"}, "values": {"band_gap_by_ACBN0_in_eV": 1.78, "mean_U_of_the_most_electronegative_anion's_p_shell_by_ACBN0_in_eV": 6.0}, "notes_on_the_results": {"notes": ["Hubbard U: Ag 4d 3.14, Pd1 4d 1.60, Pd2 4d 1.29, I1 5p 0.41, I2 5p 0.51, I3 5p 0.40, O1 2p 6.26, O2 2p 6.12, O3 2p 6.17, O4 2p 6.05, O5 2p 5.92, O6 2p 6.10, O7 2p 5.69, O8 2p 5.78 and O9 2p 6.03 eV. No other shell gets one. A state counts towards a U by its share on that shell, so the U is smaller, often by half, where the shell's band mixes with another.", "Band gap: those U's give 1.78 eV (Quantum ESPRESSO, which checks it, gives 1.77 eV). It is indirect, and the least direct one is 1.84 eV. In plain PBEsol, on the same structure, the gap is 1.52 eV."]}, "run_times": {"this_calculation": ["Octopus, PBEsol ACBN0 self-consistent DFT+U ground state with a second run without U (28 atoms, 2×2×2 k-mesh, 44×48×50 real-space grid): 77 min on 16 vCPUs (AMD EPYC)."]}}